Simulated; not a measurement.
{"formula": "RbTiF4", "space_group": "P4/mbm", "property": "magnetic ground state among collinear orders", "method": {"name": "r²SCAN+U (U = 1.4 eV on Ti)", "program": "dft", "known_error": "On oxides and halides with a U in our tests, it told rightly whether a magnet has a net moment or is an antiferromagnet in 158 of 184, missed measured ordered moments by 0.3 μB on average, and gave an order to 10 of 11 that really have none. Its competing phases and elements may have used any of our builds. Put on one zero, their energies agreed within 0.13 meV per atom in nine of ten, but about one magnetic run in fifty ended in another state."}, "notes": ["The moments are spins alone, and a site's is that within a sphere whose radius is about 0.4 of its atom's shortest bond.", "In our tests on five chlorides and bromides, the gap in r²SCAN with a U was up to 1.5 eV too narrow. We have tested no fluoride, whose gap may be several eV too narrow.", "A U can give moments to a compound with one d electron that really has none, as it does the metal SrVO₃, and VO₂, whose ions really pair."], "caution": "Some of these results are doubtful; see the notes after them.", "values": {"magnetic_order": "antiferromagnetic", "kind_of_order_is_decided_in_this_method": true, "net_moment_μB_per_formula_unit": 0.0, "site_moments_μB": {"Ti": [0.69, -0.69]}, "list_of_orders": [{"order": "spins opposed in all of the Ti–Ti pairs at 3.87 Å, none at 5.47 Å and all at 6.44 Å", "energy_meV_per_magnetic_atom": -3.7}, {"order": "the ground state's order (spins opposed in all of the Ti–Ti pairs at 3.87 Å, none at 5.47 Å and none at 6.44 Å)", "energy_meV_per_magnetic_atom": -3.7}, {"order": "spins opposed in half of the Ti–Ti pairs at 3.87 Å, all at 5.47 Å and all at 6.44 Å", "energy_meV_per_magnetic_atom": -1.8}, {"order": "spins opposed in half of the Ti–Ti pairs at 3.87 Å, half at 5.47 Å and all at 6.44 Å", "energy_meV_per_magnetic_atom": -1.8}, {"order": "parallel spins", "energy_meV_per_magnetic_atom": 0}]}, "structure": {"cell": {"a": 5.474, "c": 6.444}, "sites": [["Rb", "2c", 0, 0.5, 0.5], ["Ti", "2a", 0, 0, 0], ["F", "4e", 0, 0, 0.2956], ["F", "4g", 0.1792, 0.6792, 0]], "relaxed_in": "r²SCAN+U (U = 1.4 eV on Ti)", "starting_structure": "a calculated one from the Alexandria database"}, "ground_state": {"method": "r²SCAN+U", "program": "dft", "energy_above_hull_meV_per_atom": 15}, "notes_on_the_results": {"notes": ["By their coarse meshes of k-points, the list's energies can be several meV off.", "The crystal lies 15 meV per atom above another structure of this formula, one built by analogy with a form of CsTiF₄, in space group P4/nmm.", "Spins are opposed in all of the Ti–Ti pairs at 3.87 Å and in none at 5.47 Å. The spins form alternating (100) layers, 2.7 Å apart. The pairs that F bridges at over 140° are Ti–F–Ti at 3.87 Å (148°), all opposed.", "This is the lowest state found from ten collinear starts. The list's distances and energies, per Ti, are from rougher runs with fewer k-points, on the structure relaxed from parallel spins. With the full k-points, and relaxed only where that promised a gain, this state lies 3.7 meV per Ti below parallel spins. Relaxing this order promised next to no gain, so its structure is the one to which the parallel start relaxed. In rougher runs, whose k-points may differ, another magnetic order lies only 1.9 meV per Ti above the one that is given, and has a gap in r²SCAN+U that is about 0.4 eV narrower. The list leaves out further states, from −1.8 up.", "The electrons with a U may settle in several states, and this is the lowest that a search found in this cell."]}}